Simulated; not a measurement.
{"formula": "MnMoO3(SeO3)·H2O", "space_group": "P-1", "property": "orbital make-up of the electronic states", "method": {"name": "r²SCAN+U (U = 1.7 eV on Mn and 2.7 eV on Mo), with Löwdin's projections of the states", "program": "our DFT code", "known_error": "In our tests on eleven compounds of Cr to Ni, VASP's U, which acts on other orbitals than our DFT code's, gave the d states 1 to 9 points more of the valence edge, in one made the lowest empty state another band's, and moved the d states' centre up by up to 0.4 eV and the anion's p down by up to 0.6 in the five where those were compared, while another choice of orbitals often changes a share by 10 to 60% of itself."}, "notes": ["Our DFT code projects the states on free atoms' orbitals, made orthogonal by Löwdin's method, and our own script averages over energy, so counts and shares are approximate.", "A shell's centre is the mean energy of the middle 80% of its filled states, over all its element's atoms, and its marks are the means around their 10% and 90% points. Its count includes its share of the bonds, so a formally empty shell has one too.", "What a shell has below the lowest energy that is counted, as in the 2s bands of N, O and F, is left out, so its count can be short.", "Energies are from the valence-band top, and states are counted down to −12 eV. A shell may have gaps between its marks, so its centre is a mean and needn't be a level. Weight in a distant band can pull a mark far out, and the centre too.", "The U lowers the filled states of the shell that it acts on and raises the empty ones, so these figures depend on its size.", "The shares of the highest filled and the lowest empty state are means over any states that are degenerate with them. Those within 0.3 eV can differ, since a flatter band nearby can outweigh that state.", "The rest of the states lies in shells that aren't named, such as most elements' outer s, or in no orbital, as between the atoms. Most metals' empty p shells aren't projected on, so their neighbours' counts and shares take in part of that weight.", "These states are calculated without spin–orbit coupling, which would split Se 4p.", "The remaining notes are on the crystal's structure and ground state.", "In our tests on oxides of divalent Mn or Ni, the gap in r²SCAN with a U was mostly too narrow, by up to 1.8 eV.", "r²SCAN+U can choose the wrong magnetic order, or give one to a crystal that really has none."], "values": {"filled_shells": {"Mn 3d": {"electrons_per_atom": 5.1, "centre_eV": -2.42, "lower_mark_eV": -5.1, "upper_mark_eV": -0.5}, "Mo 4d": {"electrons_per_atom": 3.3, "centre_eV": -5.58, "lower_mark_eV": -7.1, "upper_mark_eV": -3.6}, "H 1s": {"electrons_per_atom": 0.3, "centre_eV": -8.27, "lower_mark_eV": -8.9, "upper_mark_eV": -5.0}, "Se 4p": {"electrons_per_atom": 2.1, "centre_eV": -5.92, "lower_mark_eV": -7.7, "upper_mark_eV": -2.4}, "O 2p": {"electrons_per_atom": 4.8, "centre_eV": -4.12, "lower_mark_eV": -7.2, "upper_mark_eV": -2.0}}, "shares_within_0.3_eV_of_the_valence_band_top_percent": {"Mn 3d": 60, "O 2p": 32, "Se 4p": 1, "H 1s": 1, "the rest": 6}, "shares_within_0.3_eV_of_the_conduction_band_bottom_percent": {"Mo 4d": 60, "O 2p": 29, "Se 4p": 3, "Mn 3d": 2, "the rest": 6}, "shares_of_the_highest_filled_state_percent": {"Mn 3d": 57, "O 2p": 37, "Se 4p": 1, "the rest": 5}, "shares_of_the_lowest_empty_state_percent": {"Mo 4d": 62, "O 2p": 26, "Se 4p": 5, "the rest": 6}}, "structure": {"cell": {"a": 5.012, "b": 6.766, "c": 9.058, "alpha": 91.84, "beta": 96.97, "gamma": 110.09}, "sites": [["Mn", "1a", 0, 0, 0], ["Mn", "1h", 0.5, 0.5, 0.5], ["Mo", "2i", 0.2049, 0.9072, 0.6034], ["H", "2i", 0.398, 0.3775, 0.1343], ["H", "2i", 0.4563, 0.7262, 0.9838], ["Se", "2i", 0.1474, 0.6909, 0.2444], ["O", "2i", 0.1462, 0.9682, 0.7804], ["O", "2i", 0.1574, 0.1873, 0.5086], ["O", "2i", 0.223, 0.7866, 0.0816], ["O", "2i", 0.2637, 0.668, 0.6084], ["O", "2i", 0.3386, 0.5322, 0.276], ["O", "2i", 0.3662, 0.2705, 0.0527], ["O", "2i", 0.3723, 0.9116, 0.3756]], "relaxed_in": "r²SCAN+U (U = 1.7 eV on Mn and 2.7 eV on Mo)", "starting_structure": "a calculated one from the Materials Project"}, "ground_state": {"method": "r²SCAN+U", "program": "our DFT code", "energy_above_hull_meV_per_atom": 0, "magnetic_order": "ferrimagnetic"}, "notes_on_the_results": {"notes": ["The remaining notes are on the crystal's structure and ground state.", "Its opposed Mn moments are equal, as in an antiferromagnet, and it counts as ferrimagnetic only because no symmetry relates their sites."]}, "run_times": {"this_property": ["Our DFT code, r²SCAN+U single point with density of states (24 atoms, 72 k-points, 756-point k-mesh for the density of states, spin-polarised): 3.4 min on 16 vCPUs (AMD EPYC)."]}}